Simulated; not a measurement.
{"formula": "Gd2Mo2C3", "space_group": "C2/m", "property": "electric field gradients and quadrupole couplings", "method": {"name": "r²SCAN", "program": "dft", "known_error": "In our tests on 74 crystals, none a known magnet or with a U, 83 quadrupole couplings lay typically 10% from the measured ones, but small ones can be far off, and in four salts with nearly degenerate d orbitals Fe's Mössbauer splittings were mostly 1.6 to 3 times too large."}, "notes": ["The gradients are for atoms at rest. Vzz is the tensor's principal value of largest size. A coupling is the size of eQVzz/h, for the isotope's tabulated quadrupole moment Q (Stone, IAEA, INDC(NDS)-0833, 2021). A site's number counts its element's sites in the structure's order.", "Spin–orbit coupling is left out, which can move the gradients at and beside Gd. In our tests it moved some heavy elements' by next to nothing, and Bi's in Bi₂Se₃ by over half.", "The gradient at Gd is less sure than the known error says: in our tests on three metals, Gd's was 0.4 to 1.6 times the measured one.", "The gradients are those of the magnetic state, whose order, uneven filling of the orbitals or slight distortion can give a site a gradient or an asymmetry that the structure's symmetry forbids. Where it makes a site's atoms differ, the largest is given. An NQR line leaves out the hyperfine field of that order, which would split it.", "The remaining notes are on the crystal's structure and ground state.", "r²SCAN can choose the wrong magnetic order in a metal."], "caution": "Some of these results are doubtful; see the notes after them.", "values": {"sites": {"Gd": {"Vzz_1e21_V_per_m2": -8.85, "asymmetry": 0.55, "Vzz_axis": "at 86° to its shortest bond (to C)", "isotope": "155Gd", "quadrupole_coupling_size_MHz": 272, "highest_NQR_line_MHz": 143}, "Mo": {"Vzz_1e21_V_per_m2": -18.4, "asymmetry": 0.32, "isotope": "95Mo", "quadrupole_coupling_size_MHz": 9.76, "highest_NQR_line_MHz": 2.87}, "C1": {"Vzz_1e21_V_per_m2": -2.85, "asymmetry": 0.0}, "C2": {"Vzz_1e21_V_per_m2": -0.43, "asymmetry": 0.07}}}, "structure": {"cell": {"a": 11.896, "b": 3.365, "c": 5.773, "beta": 113.6}, "sites": [["Gd", "4i", 0.3917, 0, 0.1809], ["Mo", "4i", 0.1587, 0, 0.3238], ["C", "2a", 0, 0, 0], ["C", "4i", 0.2497, 0, 0.73]], "relaxed_in": "r²SCAN", "starting_structure": "a measured one from the Crystallography Open Database"}, "ground_state": {"method": "r²SCAN", "program": "dft", "energy_above_hull_meV_per_atom": 0, "magnetic_order": "antiferromagnetic"}, "notes_on_the_results": {"notes": ["At Mo, C1 and C2, a coarser mesh of k-points may change the gradient by up to a quarter, or by 0.04 × 10²¹ V/m² where it is small.", "The remaining notes are on the crystal's structure and ground state.", "Learned potentials relaxed some other structures of this formula and put them higher, and DFT didn't calculate them, so one may still be lower."]}, "run_times": {"this_property": ["r²SCAN single point with electric field gradients, 2 runs (14 atoms, spin-polarised): 42 s (540 k-points) and 1.8 min (960 k-points) on 16 vCPUs (AMD EPYC)."]}}